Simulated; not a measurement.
{"reaction": "[Fe(OH)₂(H₂O)₄]⁺ + e⁻ ⇌ [Fe(OH)₂(H₂O)₄]", "what": "Reduction of Fe(III) with only water's ligands, at a net charge of +1, to Fe(II), with no proton", "about": "An equilibrium in water at 25 °C and infinite dilution, of the sort that decides what wet etches, cleans and polishes dissolve and keep in solution. A complex here has one central atom, and is given in its lowest form found, with whatever number of bound waters that has. Ions and ligands are crossed to fill series, so many of these species would really precipitate, polymerise or react further, or form too slowly to be seen, and none of that is considered.", "series": ["Reduction of M(III) with only water's ligands, at a net charge of +1, to M(II), with no proton", "Reduction of Fe(III) with only water's ligands, at a net charge of q, to Fe(II), with no proton"], "method": {"solvent": "There are two models of the water, both inside a continuum. The fuller one gives each solute 12 explicit outer waters, beyond any that are bound to its centre. The other has no outer waters. The continuum has no hydrogen bonds, and hydrates small or highly charged ions too weakly, so without outer waters a reaction that neutralises charge is often too favourable by many powers of ten.", "structures": "The learned potential OrbMol-v2, with a cheap continuum and corrections from DFT, searched the number of bound waters, the donors, the protons' places, the shape and the conformation. The lowest forms were then relaxed in B3LYP-D4 by PySCF, in C-PCM water with SMD's radii, with def2-SVP on H to F, def2-TZVP on heavier atoms (less the main groups' f functions), and diffuse functions on N, chalcogens and halogens. They were ranked by their free energy in ωB97M-V, the main method, less 8 kJ/mol for each bound water, which is our estimate of its gain from outer waters. The lowest was given outer waters, as were any close second and any likely form with one or two more bound waters, which may last only among outer ones. The lowest of those was then taken, by that method and the potential's vibrations, or by DFT's own where those were in doubt. It's used in every method. The model with no outer waters uses the form from which that cluster was begun, which needn't be its own lowest. Except under its clusters, a species is described below as it is with no outer waters.", "outer_waters": "The learned potential searched about 250 arrangements of the outer waters on that form, and B3LYP-D4 relaxed the whole of the likeliest cluster in which the solute keeps its protons and ligands. Its vibrations are from one-sided differences of DFT's forces, less the potential's estimate of their anharmonic error. A solute X has the chemical potential of X(H₂O)₁₂, less that of (H₂O)₁₂ at a twelfth of the liquid's concentration. One minimum so stands for the liquid's many arrangements. Bound waters may come off as it relaxes, which leaves more than 12 outer ones, and those further ones are subtracted at water's own chemical potential. The solute's conformation isn't searched again among the waters, so it may keep an inner hydrogen bond that they would really open. A free ligand, or an ion with only water's ligands, usually has the mean of two or three independent searches. Any CCSD(T) value with outer waters is ωB97M-V's, plus what CCSD(T) changes in the reaction without them, in which each proton is for this counted as H₃O⁺ less H₂O. There is none if a species has another form among the waters.", "free_energies": "All methods share the terms for nuclear motion: a rigid rotor with B3LYP-D4's unscaled harmonic vibrations, from differences of its forces, with Grimme's free-rotor entropy for modes under about 100 cm⁻¹. Small imaginary wavenumbers, which waters' nearly free turns often give, count as real. The terms include the spin's multiplicity and the symmetry number, which for a complex and its clusters is that of its donors on the nearest ideal polyhedron, halved if it's chiral and its ligand isn't. A linear complex has the whole molecule's, if that is larger. Other forms, conformers and orbital degeneracy aren't counted. Solutes are at 1 mol/L, and water is the pure liquid.", "energies": "Final energies are single points by PySCF, in the def2-TZVPD basis with density fitting, in SMD's continuum of water at 25 °C, with SMD18's radii for Br and I and at least 2 Å for each metal. Elements past Kr have def2's scalar-relativistic core potentials, and there is no other relativity, no spin–orbit coupling and no counterpoise correction. The second continuum is C-PCM, with 1.2 times the van der Waals radii (1.32 Å for H, and at least 2.4 Å for metals) and no surface tensions. The values in a vacuum are on the same structures. There most ions with two or more negative charges don't bind their last electrons, which only the basis holds in. Open shells are unrestricted. Several fillings of the centre's open shell were tried where its levels lie close.", "water": "With outer waters, a water molecule's chemical potential is the step from (H₂O)₁₂ to (H₂O)₁₃, by the means of about 16 searches of each. Without them, it's that of one molecule in the continuum, at 55.34 mol/L.", "protons": "With outer waters, the proton's chemical potential is calculated, as the step from (H₂O)₁₂ to H⁺(H₂O)₁₂. Without them it isn't calculated: its hydration free energy is −1112.5 kJ/mol, which Tissandier and colleagues derived from measurements (as given by Kelly, Cramer and Truhlar, J. Phys. Chem. B 111, 408).", "electrons": "The electron is at the standard hydrogen electrode, with H₂ gas at 1 bar calculated in the same method.", "properties": "Charges, spins and Wiberg's bond orders are of ωB97M-V's orbitals in SMD, in intrinsic atomic orbitals that are built on the free atoms' Hartree–Fock orbitals. The frontier levels are that calculation's too, where the lowest empty one is often a diffuse state, and the dipole is about the centre of mass.", "tests": "Of 464 species that were searched again with twice the starts, 13 came out over 14 kJ/mol lower with outer waters, which is 2.5 powers of ten in a constant, and 13 as much higher. The largest fall was 25 kJ/mol. Of 925 searches of outer waters on ions that had several, 1 ended over 25 kJ/mol above their middle one, or the lower of two. Such a stray is left out, but wouldn't be noticed in a complex with a ligand, which nearly always has only one. In 189 reactions with no outer waters, ωB97M-V/def2-QZVPPD was 2.9 kJ/mol from the main method on average (4.2% of their free energies' mean size). In 189 reactions with no outer waters, ωB97M-V by Psi4 was 0.9 kJ/mol from the main method on average (1.3% of their free energies' mean size).", "runs": "The runs below include those on rival forms, whose warnings needn't apply to the forms that are used."}, "results": [{"model": "with 12 outer waters", "equation": "[Fe(OH)₂(H₂O)₄]⁺ + e⁻ ⇌ [Fe(OH)₂(H₂O)₄]", "known_error": "Against 76 potentials that were measured, or follow from measured constants, ωB97M-V's values with 12 outer waters were 0.20 V off on average (34% of their mean size), with a mean error of +0.12. The other methods' average misses were: PBE0-D3(BJ) 0.19, r²SCAN-D4 0.31, CCSD(T) 0.08 (on 12). Between like-charged cases that differ only in the ion or the ligand, the 104 changes were off by 35% of their measured mean size, and 96% of the 83 of 0.2 V or more had the right sign. Within one oxidation state, the 46 changes were off by 14% of their measured mean size, and 100% of the 35 of 0.2 V or more had the right sign. The check of ωB97M-V, whose marks were 0.3 V, 50% and 85%, was passed. For the 4 with this case's charges, the mean error was +0.19. For the 5 with this ion, the mean error was +0.23, with a standard deviation of 0.18. For the 47 with only water's ligands, the mean error was +0.14, with a standard deviation of 0.27.", "scatter": "Independent searches of one solute's outer waters scatter by about 6 kJ/mol, which here is a standard deviation of about 0.05 in the value.", "standard potential against the hydrogen electrode, in V": {"ωB97M-V": 0.33, "PBE0-D3(BJ)": 0.27, "r²SCAN-D4": -0.28}, "agreement": "The 3 methods differ in sign, and span 0.61, or 185% of ωB97M-V's value. They share the structures and the model of the water, whose errors aren't in that spread."}, {"model": "with no outer waters", "equation": "[Fe(OH)₂(H₂O)₄]⁺ + e⁻ ⇌ [Fe(OH)₂(H₂O)₃] + H₂O", "known_error": "Against 76 potentials that were measured, or follow from measured constants, ωB97M-V's values with no outer waters were 0.47 V off on average (83% of their mean size), with a mean error of +0.43. The other methods' average misses were: PBE0-D3(BJ) 0.36, r²SCAN-D4 0.27, LC-ωPBE-D3(BJ) 0.44, CCSD(T) 0.29 (on 12). Between like-charged cases that differ only in the ion or the ligand, the 104 changes were off by 29% of their measured mean size, and 99% of the 83 of 0.2 V or more had the right sign. Within one oxidation state, the 46 changes were off by 18% of their measured mean size, and 100% of the 35 of 0.2 V or more had the right sign. The check of ωB97M-V, whose marks were 0.3 V, 50% and 85%, was missed. For the 4 with this case's charges, the mean error was +0.48. For the 5 with this ion, the mean error was +0.36, with a standard deviation of 0.45. For the 47 with only water's ligands, the mean error was +0.43, with a standard deviation of 0.37.", "standard potential against the hydrogen electrode, in V": {"ωB97M-V": 0.5, "PBE0-D3(BJ)": 0.21, "r²SCAN-D4": -0.32, "LC-ωPBE-D3(BJ)": 0.49}, "agreement": "The 4 methods differ in sign, and span 0.82, or 164% of ωB97M-V's value. They share the structures and the model of the water, whose errors aren't in that spread.", "in_another_continuum": {"ωB97M-V in C-PCM": 0.5}}], "free_energy's_parts_kJ_per_mol, with H₂ as the reductant": {"ωB97M-V energy in a vacuum": 953.1, "ωB97M-V SMD solvation": 171.0, "the protons' cited hydration": -1112.5, "B3LYP-D4 nuclear motion, with spin and symmetry": -59.7, "total with no outer waters": -48.1, "ωB97M-V change to the model with outer waters": 16.0, "total with 12 outer waters": -32.1}, "species": [{"species": "[Fe(OH)₂(H₂O)₄]⁺", "spin": "sextet", "spins_tried": ["sextet"], "ωB97M-V_⟨S²⟩": 8.757, "coordination_number": 6, "shape": "distorted octahedral", "opposite_each_other": ["H₂O and H₂O", "H₂O and OH", "H₂O and OH"], "bonds_to_the_centre": [{"donor": "OH", "B3LYP-D4_lengths_Å": [1.865, 1.866], "ωB97M-V_bond_orders": [0.6, 0.6]}, {"donor": "H₂O", "B3LYP-D4_lengths_Å": [2.157, 2.163, 2.187, 2.218], "ωB97M-V_bond_orders": [0.18, 0.18, 0.15, 0.14]}], "ωB97M-V_charges_e": {"Fe": 1.86, "OH, on average": -0.63, "H₂O, on average": 0.1}, "ωB97M-V_spin_on_the_centre": 4.26, "most_positive_proton": {"on": "O", "ωB97M-V_charge_e": 0.439, "B3LYP-D4_bond_length_Å": 0.972}, "ωB97M-V_levels_eV": {"highest filled": -10.536, "lowest empty": -0.673}, "ωB97M-V_dipole_D": 12.36, "ωB97M-V_SMD_solvation_energy_kJ_per_mol": -397.8, "B3LYP-D4_zero_point_energy_kJ_per_mol": 323.4, "symmetry_number": 2, "searched": {"relaxations by the learned potential": 264, "constitutions ranked by DFT": 16, "forms that DFT began to relax": 7}, "other_forms": [{"form": "[Fe(OH)₂(H₂O)₃]⁺", "spin": "sextet", "shape": "trigonal bipyramidal", "donors": {"H₂O": 3, "OH": 2}, "free_energy_above_it_with_no_outer_waters_kJ_per_mol": {"ωB97M-V": 7.4, "PBE0-D3(BJ)": 2.7, "r²SCAN-D4": 8.3, "LC-ωPBE-D3(BJ)": 0.6}}], "B3LYP-D4_harmonic_wavenumbers_cm⁻¹": "65 85 98 111 120 145 151 156 169 169 177 184 210 222 244 256 258 318 330 385 414 448 466 526 561 564 576 594 608 636 690 1565 1571 1573 1580 3739 3740 3747 3748 3795 3799 3815 3816 3824 3826", "B3LYP-D4_atoms_Å": "Fe 0.000 0.000 0.000; O -0.670 -0.473 -1.675; O 2.066 -0.369 -0.499; O -1.913 -0.146 0.999; O 0.045 1.854 -0.206; O 0.806 0.195 2.024; O 0.096 -2.110 0.677; H 2.193 -1.016 -1.213; H -2.649 0.219 0.479; H -0.773 -2.543 0.706; H -0.822 -1.415 -1.846; H 0.369 2.400 0.526; H 0.617 -0.549 2.619; H 0.652 -2.680 0.121; H 0.558 0.999 2.510; H -1.947 0.309 1.857; H 2.614 -0.682 0.241", "its_clusters_with_outer_waters": [{"hydrogen_bonds_given_to_the_outer_waters": 9, "hydrogen_bonds_taken_from_them": 6, "ωB97M-V_charge_on_them_e": 0.24, "B3LYP-D4_bonds_to_the_centre_Å": {"OH": [1.895, 1.934], "H₂O": [2.092, 2.106, 2.181, 2.198]}, "ωB97M-V_chemical_potential_less_that_with_no_outer_waters_kJ_per_mol": -31.4}, {"hydrogen_bonds_given_to_the_outer_waters": 9, "hydrogen_bonds_taken_from_them": 5, "ωB97M-V_charge_on_them_e": 0.25, "B3LYP-D4_bonds_to_the_centre_Å": {"OH": [1.915, 1.92], "H₂O": [2.096, 2.109, 2.152, 2.196]}, "ωB97M-V_chemical_potential_less_that_with_no_outer_waters_kJ_per_mol": -40.3}, {"hydrogen_bonds_given_to_the_outer_waters": 9, "hydrogen_bonds_taken_from_them": 6, "ωB97M-V_charge_on_them_e": 0.23, "B3LYP-D4_bonds_to_the_centre_Å": {"OH": [1.929, 1.941], "H₂O": [2.067, 2.118, 2.131, 2.187]}, "ωB97M-V_chemical_potential_less_that_with_no_outer_waters_kJ_per_mol": -30.5}], "the_first_cluster's_B3LYP-D4_atoms_Å": "Fe 0.000 0.000 0.000; O -0.555 -0.445 -1.757; O 2.027 -0.470 -0.218; O -2.102 0.177 0.553; O 0.252 1.886 -0.344; O 0.451 0.354 2.027; O -0.171 -2.091 0.656; H 2.275 -0.985 -1.029; H -2.563 0.397 -0.299; H -1.119 -2.374 0.663; H -0.951 -1.335 -1.895; H 0.686 2.348 0.390; H 0.540 -0.399 2.650; H 0.277 -2.689 0.000; H 0.112 1.152 2.521; H -2.314 0.950 1.134; H 2.492 -0.901 0.551; O 0.890 -3.637 -1.285; H 1.334 -4.476 -1.093; H 1.539 -3.085 -1.786; O 0.925 -2.102 3.143; H 0.582 -2.662 3.856; H 0.446 -2.354 2.319; O -2.939 0.917 -1.946; H -2.068 0.488 -2.124; H -2.706 1.849 -1.747; O -2.850 -2.497 0.495; H -3.383 -2.938 1.174; H -2.901 -1.535 0.680; O 1.136 0.075 -3.771; H 0.433 -0.118 -3.093; H 1.493 0.937 -3.453; O -1.727 -3.002 -2.110; H -0.868 -3.410 -1.873; H -2.223 -2.967 -1.269; O 1.814 2.467 -2.498; H 2.724 2.504 -2.169; H 1.262 2.259 -1.697; O -2.691 2.584 1.690; H -2.542 3.016 0.810; H -3.591 2.814 1.965; O -0.438 2.565 3.208; H -1.311 2.665 2.756; H -0.644 2.473 4.151; O -1.952 3.291 -0.825; H -1.744 4.174 -1.166; H -1.076 2.824 -0.694; O 3.298 -1.664 1.826; H 2.565 -1.869 2.450; H 3.871 -1.042 2.300; O 2.537 -1.826 -2.508; H 2.118 -1.147 -3.108; H 3.442 -1.965 -2.824"}, {"species": "[Fe(OH)₂(H₂O)₃]", "spin": "quintet", "spins_tried": ["quintet"], "ωB97M-V_⟨S²⟩": 6.007, "coordination_number": 5, "shape": "distorted trigonal bipyramidal", "opposite_each_other": ["H₂O and H₂O"], "bonds_to_the_centre": [{"donor": "OH", "B3LYP-D4_lengths_Å": [1.946, 1.947], "ωB97M-V_bond_orders": [0.36, 0.36]}, {"donor": "H₂O", "B3LYP-D4_lengths_Å": [2.182, 2.283, 2.299], "ωB97M-V_bond_orders": [0.14, 0.11, 0.11]}], "ωB97M-V_charges_e": {"Fe": 1.37, "H₂O, on average": 0.07, "OH, on average": -0.79}, "ωB97M-V_spin_on_the_centre": 3.75, "most_positive_proton": {"on": "O", "ωB97M-V_charge_e": 0.431, "B3LYP-D4_bond_length_Å": 0.971}, "ωB97M-V_levels_eV": {"highest filled": -8.006, "lowest empty": 0.57}, "ωB97M-V_dipole_D": 7.54, "ωB97M-V_SMD_solvation_energy_kJ_per_mol": -196.0, "B3LYP-D4_zero_point_energy_kJ_per_mol": 250.6, "symmetry_number": 2, "searched": {"relaxations by the learned potential": 264, "constitutions ranked by DFT": 8, "forms that DFT began to relax": 8}, "other_forms": [{"form": "[Fe(OH)₂(H₂O)₂]", "spin": "quintet", "shape": "tetrahedral", "donors": {"OH": 2, "H₂O": 2}, "free_energy_above_it_with_no_outer_waters_kJ_per_mol": {"ωB97M-V": -2.0, "PBE0-D3(BJ)": -7.1, "r²SCAN-D4": -3.5, "LC-ωPBE-D3(BJ)": -9.0}}, {"form": "[Fe(OH)₂(H₂O)]", "spin": "quintet", "shape": "trigonal planar", "donors": {"OH": 2, "H₂O": 1}, "free_energy_above_it_with_no_outer_waters_kJ_per_mol": {"ωB97M-V": 17.5, "PBE0-D3(BJ)": 8.6, "r²SCAN-D4": 8.8, "LC-ωPBE-D3(BJ)": 7.2}}], "B3LYP-D4_harmonic_wavenumbers_cm⁻¹": "68 80 82 92 98 120 121 138 147 155 199 208 223 232 270 313 337 346 433 451 456 486 491 590 602 1578 1579 1582 3757 3759 3763 3820 3820 3833 3835 3838", "B3LYP-D4_atoms_Å": "Fe 0.000 0.000 0.000; O -1.742 -0.998 0.857; O 0.688 0.295 2.173; O 1.365 -1.332 -0.394; O -0.391 1.895 -0.204; O -0.953 -0.453 -2.025; H -1.642 -1.400 1.735; H -2.173 -1.674 0.310; H 0.609 -0.509 2.711; H 1.615 0.565 2.269; H 2.005 -1.463 0.319; H -0.186 2.428 0.577; H -1.881 -0.175 -2.081; H -0.521 -0.017 -2.776", "forms_compared_with_outer_waters": {"about": "Each is from its own search, and as DFT left it. Their free energies are by ωB97M-V and the learned potential's vibrations, and are unsure by about 10 kJ/mol. ", "forms": [{"form": "[Fe(OH)₂(H₂O)₄]", "spin": "quintet", "shape": "octahedral", "donors": {"H₂O": 4, "OH": 2}, "free_energy_kJ_per_mol": 0}, {"form": "[Fe(OH)₂(H₂O)₃]", "spin": "quintet", "shape": "trigonal bipyramidal", "donors": {"H₂O": 3, "OH": 2}, "free_energy_kJ_per_mol": 2}, {"form": "[Fe(OH)₂(H₂O)₂]", "spin": "quintet", "shape": "tetrahedral", "donors": {"OH": 2, "H₂O": 2}, "free_energy_kJ_per_mol": 22}]}, "its_clusters_with_outer_waters": [{"its_form_in_this_cluster": {"form": "[Fe(OH)₂(H₂O)₄]", "spin": "quintet", "shape": "octahedral", "donors": {"H₂O": 4, "OH": 2}}, "hydrogen_bonds_given_to_the_outer_waters": 10, "hydrogen_bonds_taken_from_them": 6, "ωB97M-V_charge_on_them_e": -0.1, "B3LYP-D4_bonds_to_the_centre_Å": {"OH": [2.025, 2.041], "H₂O": [2.277, 2.286, 2.288, 2.307]}, "ωB97M-V_chemical_potential_less_that_with_no_outer_waters_kJ_per_mol": -29.1}, {"its_form_in_this_cluster": {"form": "[Fe(OH)₂(H₂O)₄]", "spin": "quintet", "shape": "octahedral", "donors": {"H₂O": 4, "OH": 2}}, "hydrogen_bonds_given_to_the_outer_waters": 9, "hydrogen_bonds_taken_from_them": 6, "ωB97M-V_charge_on_them_e": -0.1, "B3LYP-D4_bonds_to_the_centre_Å": {"OH": [2.029, 2.037], "H₂O": [2.254, 2.279, 2.305, 2.311]}, "ωB97M-V_chemical_potential_less_that_with_no_outer_waters_kJ_per_mol": -39.2}], "the_first_cluster's_B3LYP-D4_atoms_Å": "Fe 0.000 0.000 0.000; O -1.311 -0.137 -1.867; O 1.328 0.185 1.840; O -0.686 1.883 0.292; O 0.735 -1.866 -0.379; O -1.705 -0.912 1.222; O 1.780 0.832 -1.209; H -1.245 -1.065 -2.173; H -0.781 0.352 -2.540; H 1.214 -0.585 2.450; H 0.987 0.957 2.338; H -1.617 2.019 0.029; H 1.707 -1.856 -0.369; H -1.762 -0.501 2.124; H -1.449 -1.850 1.375; H 1.806 1.794 -1.019; H 1.439 0.792 -2.140; O -1.877 0.329 3.639; H -1.427 -0.175 4.334; H -1.287 1.104 3.459; O -0.216 -2.589 -2.677; H -0.467 -3.523 -2.651; H 0.221 -2.382 -1.780; O 0.964 3.458 -0.924; H 0.254 2.914 -0.432; H 1.188 4.206 -0.351; O -0.345 -3.290 1.457; H -0.477 -4.219 1.218; H 0.150 -2.838 0.684; O 0.750 3.656 -3.669; H 1.575 4.047 -3.994; H 0.836 3.659 -2.683; O 0.916 -1.443 -4.916; H 0.353 -1.670 -5.671; H 0.513 -1.917 -4.145; O 3.665 -1.038 -0.474; H 3.823 -0.896 0.471; H 3.074 -0.294 -0.739; O 0.514 0.920 -3.580; H 0.710 0.262 -4.284; H 0.642 1.841 -3.897; O -0.230 2.299 2.782; H -0.158 3.235 3.018; H -0.470 2.249 1.788; O 0.985 -2.021 3.462; H 0.352 -1.811 4.165; H 0.484 -2.594 2.831; O -3.450 2.219 -0.491; H -3.755 1.297 -0.309; H -3.929 2.771 0.145; O -4.079 -0.423 -0.025; H -3.248 -0.673 0.452; H -4.792 -0.565 0.615"}], "run_times": ["a search by a learned potential (OrbMol-v2, with a cheap continuum), with single points by B3LYP-D4 in C-PCM water in PySCF, 3 runs (3 to 20 atoms): 18 to 192 s each on 8 vCPUs (AMD EPYC, Intel Xeon).", "relaxation of the likeliest forms by B3LYP-D4 in C-PCM water, in PySCF, 4 runs (14 to 17 atoms): 62 to 1,208 s each on 8 vCPUs (AMD EPYC).", "a search by a learned potential (OrbMol-v2, with a cheap continuum), with single points and forces by B3LYP-D4 in C-PCM water in PySCF, 2 runs (17 to 20 atoms): 213 to 270 s each on 8 vCPUs (AMD EPYC, Intel Xeon).", "relaxation of the likeliest forms by B3LYP-D4 in C-PCM water, in PySCF (3 atoms): 17 s on 4 vCPUs (AMD EPYC).", "vibrations by B3LYP-D4 in C-PCM water, in PySCF, 4 runs (2 to 11 atoms): 5 to 251 s each on 4 vCPUs (AMD EPYC, Intel Xeon).", "def2-TZVPD single points in PySCF, in four functionals in SMD water, and in ωB97M-V also in C-PCM and a vacuum, 11 runs (2 to 17 atoms): 5 to 577 s each on 4 vCPUs (AMD EPYC, Intel Xeon).", "vibrations by B3LYP-D4 in C-PCM water, in PySCF, 3 runs (14 to 17 atoms): 156 to 257 s each on 16 vCPUs (AMD EPYC).", "a search of outer waters by a learned potential (OrbMol-v2, with a cheap continuum), 9 runs (47 to 53 atoms): 744 to 1,397 s each on 32 vCPUs (AMD EPYC).", "relaxation with outer waters by B3LYP-D4 in C-PCM water, in PySCF, 9 runs (47 to 53 atoms): 857 to 1,442 s each on 16 vCPUs (AMD EPYC, Intel Xeon).", "vibrations with outer waters by B3LYP-D4 in C-PCM water, in PySCF, 15 runs (53 atoms): 1,268 to 2,106 s each on 32 vCPUs (AMD EPYC, Intel Xeon).", "def2-TZVPD single points in PySCF, in three functionals in SMD water, 9 runs (47 to 53 atoms): 888 to 1,725 s each on 16 vCPUs (AMD EPYC, Intel Xeon).", "a search for forms with more bound waters by a learned potential (OrbMol-v2, with a cheap continuum), with single points by B3LYP-D4 in C-PCM water in PySCF (17 atoms): 53 s on 8 vCPUs (AMD EPYC).", "relaxation by B3LYP-D4 in C-PCM water, in PySCF (2 atoms): 17 s on 4 vCPUs (AMD EPYC)."]}